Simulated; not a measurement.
{"formula": "TiW3", "space_group": "Fm-3m", "property": "dilute substitutional solute", "of": {"solute": "Sn"}, "method": {"name": "r²SCAN supercell, relaxed in a fixed cell and corrected for its strain", "program": "dft", "known_error": "In pure non-magnetic metals, plain r²SCAN missed 22 measured heats of solution by 0.13 eV on average and up to 0.5, 32 changes of volume by 0.6 Å³ and up to 3.8, with transition metals' the worst, and 18 bindings with a vacancy by 0.07 eV and up to 0.2, and all three heats at saturation were 0.3 to 0.7 eV too high; no compound was checked."}, "notes": ["One atom of Sn took the place of one of W or Ti in a supercell of 64 atoms that repeats every 10.9 Å, and the atoms were relaxed in the fixed cell. Each of three unlike sites was calculated.", "No site between the atoms was calculated. Each relaxation kept its starting symmetry, so a lower form with less would have been missed. Zero-point motion and the entropy of vibrations are left out.", "An element's sites are numbered in the order in which the structure lists them.", "The values leave out spin–orbit coupling."], "caution": "The crystal's structure or ground state is in some doubt; see the notes after the results.", "structure": {"cell": {"a": 6.32}, "sites": [["Ti", "4a", 0, 0, 0], ["W", "4b", 0.5, 0.5, 0.5], ["W", "8c", 0.25, 0.25, 0.25]], "relaxed_in": "r²SCAN", "starting_structure": "an ordered model of a disordered alloy, made by putting other elements into a structure from the Materials Project or the Crystallography Open Database and relaxing it with the learned potential PET-OMat"}, "values": {"replaces": "W", "site": ["W", "8c", 0.25, 0.25, 0.25], "heat_of_solution_from_its_element_eV": 0.17, "chemical_potential_of_the_replaced_atom_for_that_heat_from_its_element_eV": -0.11, "heat_of_solution_at_saturation_eV": 1.55, "change_of_volume_Å3_per_solute_atom": 4.7, "strongest_binding_with_a_neighbouring_vacancy_that_is_not_rare_at_that_chemical_potential_eV": 0.37, "that_vacancy_is_of": "W"}, "ground_state": {"method": "r²SCAN", "program": "dft", "energy_above_hull_meV_per_atom": 35, "magnetic_order": "none"}, "notes_on_the_results": {"notes": ["Its heat of solution on W2 is 0.17 eV, counted from grey Sn (space group Fd-3m). That is for the growth of the host that favours the solute most, with a chemical potential, counted from the element at 0 K, of −0.11 eV for W, in equilibrium with elemental Ti. It would be 1.77 eV on W1 and 1.82 eV on Ti, in the growth that favours each. At saturation the heat on W2 is 1.55 eV, with chemical potentials, counted from the elements at 0 K, of −1.37 eV for Sn and −0.11 eV for W, in equilibrium with solid TiW₄ from our own calculations and solid Ti₃Sn (structure by analogy). That heat depends on how stable solid TiW₄ and solid Ti₃Sn really are, for which only a predicted structure was used. The higher that is, the less dissolves. The host lies 35 meV per atom above its competing phases, which set the chemical potentials. Its own atoms' are on average that much higher, and one element's may be several times that, which would shift the heats. r²SCAN puts grey tin about 0.1 eV too low beside the metal, which raises a heat that is counted from it.", "Relaxing moves the nearest atoms: 4 Ti by 0.06 Å outwards on average; 10 W by 0.03 Å outwards on average. By the cell's stress and the host's bulk modulus, each atom of Sn would swell the crystal by 4.7 Å³, or 30% of a mean atom's volume. For the fixed cell's strain, 0.01 eV has been taken off its energy there. No moment was put on the solute.", "Its binding energy with a vacancy of W2 at 3.16 Å is 0.37 eV, so they attract. There the Sn, which is on W2, hardly moves towards the empty site or away. With other neighbours it is 0.93 eV for W1 at 2.74 Å and 0.66 eV for Ti at 2.74 Å. Each is counted from the solute and the vacancy in cells of their own, with every cell corrected for its strain. A lone vacancy takes 3.29 eV on W2, 3.75 eV on Ti and 5.26 eV on W1, in the growth for which the heat of solution is given. A kind that takes over 0.3 eV more than the cheapest is rare, and its binding doesn't count.", "The remaining notes are on the crystal's structure and ground state.", "Another structure of this formula, one built by analogy with a form of TiMo₃, in space group Immm, lies 12 meV per atom below the crystal."]}, "run_times": {"this_property": ["Choice of a supercell: 2 s on 16 vCPUs (Intel Xeon).", "r²SCAN single point, 3 runs (4 atoms, 3,456 k-points): 7 to 8 s each on 4 vCPUs (AMD EPYC), summing to 23 s.", "r²SCAN single point, 18 runs: from 34 s (64 atoms, 3×3×3 k-mesh, spin-polarised) to 4.2 min (63 atoms, 6×6×6 k-mesh) on 16 vCPUs (AMD EPYC), summing to 30 min.", "r²SCAN relaxation in a fixed cell, 18 runs (3×3×3 k-mesh): from 24 s (64 atoms, 4 steps) to 1.8 min (63 atoms, 6 steps) on 16 vCPUs (AMD EPYC), summing to 14 min.", "Together these used 12 vCPU-hours.", "Its runs, timed or not, include those on the perfect crystal, but not any shared ones behind its elements' energies and its competing phases."]}}